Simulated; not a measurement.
{"formula": "Sc2Mg2Zn15", "space_group": "R-3m", "property": "optical response and colour of a metal", "method": {"name": "r²SCAN", "program": "dft", "known_error": "In our tests on 21 metals, its reflectance near 633 nm missed the measured one by 4 percentage points in the median, but by 19 to 28 in copper, TiN and AuAl₂, and in an earlier test by 38 in VN."}, "notes": ["The spectrum is that of independent particles, without local fields or spin–orbit coupling. The free electrons' damping isn't calculated, but taken as 0.1 eV. The transitions between bands are smeared by 0.1 eV, and their lifetimes, which would smooth peaks and dips, are left out.", "A reflectance is a flat surface's at normal incidence, and the colour is that of its mirror reflection in daylight. They and ε are means over polarisations. The film is free-standing and has that mean ε, and the sunlight is AM1.5G. The sphere is far smaller than the wavelength, and a value for a range is a mean over photon energy. The dip is the lowest clear local minimum from 390 to 750 nm, and its place is only rough.", "The lowest plasmon is taken as the first energy at which ε₁ rises through zero with an ε₂ under 2, or under 5 if that zero is sharp. The strongest peak of energy loss can lie far higher. Over 8 eV ε₁ often grazes zero, so the plasmon can be many eV wide, and another zero could have counted. Its energy hasn't been tested against measurement."], "values": {"unscreened_plasma_energy_of_free_electrons_eV": 4.29, "least_unscreened_plasma_energy_over_polarisations_eV": 4.2, "polarisation_of_plasmon_and_onset": "none, as they are those of the mean ε", "lowest_plasmon_eV": 12.68, "interband_onset_eV": null, "reflectance_percent": {"450 nm": 66, "550 nm": 64, "633 nm": 59, "650 nm": 59}, "permittivity_at_633_nm": {"ε1": 3.0, "ε2": 32}, "dip_in_reflectance": {"wavelength_nm": 720, "reflectance_percent": 59}, "interband_ε2": {"0.5 eV": 106, "0.75 eV": 58, "1 eV": 37, "1.25 eV": 33, "1.5 eV": 31, "2 eV": 33, "3 eV": 20, "5 eV": 4.3}, "colour_CIELAB": {"L*": 84, "a*": -2, "b*": -3, "C*": 3}, "sunlight_absorbed_by_an_opaque_piece_percent": 35, "daylight_through_a_10_nm_film_percent": 12, "width_of_hyperbolic_range_eV": 0.0, "absorption_of_a_small_sphere_in_water_um2_per_um3": {"400 to 700 nm": 9.1, "700 to 1350 nm": 4.4}, "mean_interband_ε2_from_800_to_2500_nm": 47}, "structure": {"cell": {"a": 8.86, "c": 12.977}, "sites": [["Sc", "6c", 0, 0, 0.3441], ["Mg", "6c", 0, 0, 0.106], ["Zn", "9d", 0.5, 0, 0.5], ["Zn", "18f", 0.3019, 0, 0], ["Zn", "18h", 0.1599, 0.8401, 0.4839]], "relaxed_in": "r²SCAN", "starting_structure": "a calculated one from the Alexandria database"}, "ground_state": {"method": "r²SCAN", "program": "dft", "energy_above_hull_meV_per_atom": 38, "magnetic_order": "none"}, "notes_on_the_results": {"notes": ["The free electrons' plasma energy is 4.29 eV (4.2 across c and 4.4 along c). The mean ε₁ first rises through zero at 1.62 eV, but with an ε₂ of 29 that is too damped to count as a plasmon. The lowest zero that is sharp, or has little loss, is the plasmon at 12.68 eV.", "The mean ε₂ of the transitions between bands is already over 1 at 0.3 eV, the lowest energy that is looked at, so no onset is given. A clear window, in which it stays under 1 just above the plasmon, is looked for only where the plasmon lies under 5 eV.", "At 633 nm, depending on the polarisation, it reflects 57% across c and 63% along c, a contrast of 6 points.", "The absorption of a small sphere of it in water has no strong, clear peak between 0.5 and 5 eV, but rises to 59 μm² per μm³ by 5 eV. The sphere's plasmon needs ε₁ near −3.5 and a small ε₂.", "From 2.01 eV to 2.19 eV, ε₁ is negative for one polarisation and positive for another, and that is the widest of several such stretches. But to count as hyperbolic it has to be larger in size than ε₂ in both, and no such range is 0.05 eV wide. Within that stretch it comes nearest at 2.10 eV, where ε is 2.6 + 31i across c and −3.2 + 39i along c."]}, "run_times": {"this_property": ["r²SCAN single point with independent-particle optics (19 atoms, 200 k-points, 211 bands, k·p interpolation between the k-points): 2.9 min on 4 vCPUs (Intel Xeon)."]}}